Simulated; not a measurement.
{"formula": "Rb2PaNp3O12", "space_group": "P1", "property": "magnetic ground state among collinear orders", "method": {"name": "r²SCAN", "program": "dft", "known_error": "On compounds of Ce, Yb and the actinides in our tests, it told rightly whether a magnet has a net moment or is an antiferromagnet in 29 of 41, and gave moments to 30 of 43 that have no magnetic order."}, "notes": ["The moments are spins alone, and a site's is that within a sphere whose radius is about 0.4 of its atom's shortest bond.", "A label such as Np3 counts that element's sites, in the structure's order.", "The values with spin–orbit coupling rest on a further run, with no atom moved and the spins started along c. All the others leave it out. A small change in an actinide's spin doesn't show that the coupling matters little.", "Few compounds of Pa have been made, so a missing competing phase is likelier than usual.", "A partly filled 5f shell has several states in r²SCAN, and a calculation can end in one that is up to 0.1 eV per atom above the lowest, with another gap and another ranking of the magnetic orders. An order of the 5f electrons can distort a crystal far more here than it really does: in our tests it strained a cubic one by 3.5%.", "The moments on neptunium are the spins alone, without the orbital moment, which opposes the spin and is usually as large or larger. The real moments on neptunium, and their order, may be quite different, or they may vanish.", "The fillings of the 5f orbitals in these states weren't compared, so some of the difference between them may not be a coupling of the spins.", "r²SCAN puts the filled 5f levels of neptunium too high and the empty ones too low, so the real gap may be much wider than r²SCAN's, as it was by 1.5 to 2 eV in our tests of three dioxides.", "The ground state's two gaps alone don't show whether spin–orbit coupling has inverted the bands.", "With spin–orbit coupling a gap in r²SCAN is usually too narrow, unless the bands are inverted, so it needn't be nearer the real one than the gap without."], "caution": "Some of these results are doubtful; see the notes after them.", "structure": {"cell": {"a": 7.931, "b": 7.932, "c": 7.948, "alpha": 119.82, "beta": 90.47, "gamma": 119.49}, "sites": [["Rb", "1a", 0, 0, 0], ["Rb", "1a", 0.3468, 0.5012, 0.8626], ["Pa", "1a", 0.5552, 0.6275, 0.4341], ["Np", "1a", 0.0528, 0.6236, 0.4337], ["Np", "1a", 0.5516, 0.1235, 0.934], ["Np", "1a", 0.553, 0.1253, 0.434], ["O", "1a", 0.2185, 0.8427, 0.3657], ["O", "1a", 0.2357, 0.4923, 0.3668], ["O", "1a", 0.2511, 0.8891, 0.7543], ["O", "1a", 0.4787, 0.3739, 0.1206], ["O", "1a", 0.4819, 0.9972, 0.1068], ["O", "1a", 0.4894, 0.3574, 0.5059], ["O", "1a", 0.6093, 0.8871, 0.3555], ["O", "1a", 0.6114, 0.2437, 0.7582], ["O", "1a", 0.6107, 0.8591, 0.7482], ["O", "1a", 0.8506, 0.3512, 0.1154], ["O", "1a", 0.871, 0.7548, 0.5086], ["O", "1a", 0.8885, 0.4056, 0.5035]], "relaxed_in": "r²SCAN", "starting_structure": "a calculated one from the Alexandria database"}, "values": {"magnetic_order": "ferrimagnetic", "kind_of_order_is_decided_in_this_method": true, "net_moment_μB_per_formula_unit": 2.0, "magnetisation_T": 0.066, "site_moments_μB": {"Np3": 1.68, "Np1": 0.98, "Np2": -0.98, "O1": -0.05, "O12": -0.05, "O6": -0.08, "O7": -0.08, "O11": -0.04, "O2": -0.04}, "with_spin_orbit": {"sizes_of_spin_moments_μB": {"Np": {"from": 0.91, "to": 1.54}}, "net_spin_moment_μB_per_formula_unit": 1.86}, "without_it_on_the_same_k_points": {"sizes_of_spin_moments_μB": {"Np": {"from": 0.97, "to": 1.68}}, "net_spin_moment_μB_per_formula_unit": 2.0}, "list_of_orders_from_another_structure_or_filling": [{"order": "spins opposed in none of the Np–Np pairs at 3.93 Å, none at 6.80 Å and all at 6.82 Å", "energy_meV_per_magnetic_atom": -0.1}, {"order": "parallel spins", "energy_meV_per_magnetic_atom": 0}, {"order": "the ground state's order (spins opposed in 2/3 of the Np–Np pairs at 3.93 Å, 2/3 at 6.80 Å and 2/3 at 6.82 Å)", "energy_meV_per_magnetic_atom": 3.6}, {"order": "spins opposed in 2/3 of the Np–Np pairs at 3.93 Å, 2/3 at 6.80 Å and 1/3 at 6.82 Å", "energy_meV_per_magnetic_atom": 3.8}]}, "ground_state": {"method": "r²SCAN", "program": "dft", "energy_above_hull_meV_per_atom": 53}, "notes_on_the_results": {"notes": ["By their coarse meshes of k-points, the list's energies can be several meV off.", "The runs in the list of orders had another structure, spin state or filling of the orbitals than the ground state, so their energies don't measure the coupling of its spins.", "The crystal's relaxation began in space group R-3m with 18 atoms in the primitive cell, and didn't keep that symmetry.", "Spins are opposed in all of the Np2–Np3 pairs at 3.97 Å and in all of the Np1–Np2 pairs at 3.98 Å. The pairs that O bridges at over 140° are Np–O–Np at 3.98 Å (140 to 143°), 2/3 opposed.", "This is the lowest state found from seven collinear starts. The list's distances and energies, per Np, are from rougher runs with fewer k-points, on the structure to which parallel spins first relaxed. With the two compared states relaxed and with the full k-points, this state lies 35 meV per Np below parallel spins. The order that is lowest in the list has no final run to set against this one, so the pattern of the opposed spins is in doubt. The list leaves out further states, from +15.1 up. In the list, the states at 0, +3.6 and +3.8 are metals.", "This order ends lower than in the list, after a relaxation that strains the crystal by up to 1.8% and shifts atoms by up to 1.20 Å.", "Parallel spins gain 111 meV per Np by a distortion that changes the crystal's symmetry, to which an opposed order led, and the comparison allows for that. Much of that gain may come from another filling of the f orbitals, and not from the atoms' moves."]}}